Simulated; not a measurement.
{"formula": "Ta2NbMo", "space_group": "F-43m", "property": "plasma frequency and Fermi velocity", "method": {"name": "r²SCAN", "program": "The DFT code and BoltzTraP2 26.3.1", "known_error": "In our tests on 28 metals, its plasma frequencies missed the measured ones by 13% in the median and were mostly too high, most of all in the magnets Fe and FeSn, at 1.7 and 2.6 times the measured."}, "notes": ["BoltzTraP2 interpolated the bands from 104 irreducible k-points. The sums over the Fermi surface are at 300 K, without spin–orbit coupling. The plasma frequency is Drude's, unscreened. All electrons are taken to have one mean free path λ, which isn't calculated. Correlations that make electrons heavier are left out."], "caution": "The crystal's structure or ground state is in some doubt; see the notes after the results.", "values": {"plasma_frequency_eV": 8.36, "rms_fermi_velocity_1e5_m_per_s": 6.73, "resistivity_times_mean_free_path_1e-16_ohm_m2": 5.01}, "structure": {"cell": {"a": 6.518}, "sites": [["Ta", "4a", 0, 0, 0], ["Ta", "4c", 0.25, 0.25, 0.25], ["Nb", "4b", 0.5, 0.5, 0.5], ["Mo", "4d", 0.75, 0.75, 0.75]], "relaxed_in": "r²SCAN", "starting_structure": "a calculated one from the Open Quantum Materials Database"}, "ground_state": {"method": "r²SCAN", "program": "dft", "energy_above_hull_meV_per_atom": 66, "magnetic_order": "none"}, "notes_on_the_results": {"notes": ["On their own k-mesh, these sums have 1.02 states per eV and atom at the Fermi level.", "The remaining notes are on the crystal's structure and ground state.", "Another structure of this formula, one from Alexandria in space group P4/mmm, lies 41 meV per atom below the crystal."]}, "run_times": {"this_property": ["r²SCAN single point with band energies, 3 runs (4 atoms, 9×9×9 k-mesh): from 6 s (bands at 45 k-points) to 19 s (bands at 320 k-points) on 4 vCPUs (Intel Xeon), summing to 33 s.", "BoltzTraP2, band interpolation and Boltzmann transport, 2 runs (4 atoms, 5 bands): 15 s (45 irreducible k-points) and 18 s (104 irreducible k-points) on 4 vCPUs (AMD EPYC).", "Together these used 4.4 vCPU-minutes."]}}